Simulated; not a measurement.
{"formula": "FrCe2Br8", "space_group": "P-1", "property": "Bader charges", "method": {"name": "r²SCAN+U (U = 1 eV on Ce), with Bader's analysis of the density", "program": "our DFT code", "known_error": "In our tests on over 100 crystals, our DFT code's and VASP's mean charges of an element differed by 0.01 e in the median, and by about 0.3 e at most, in perchlorates, where our DFT code's match a calculation with all the electrons."}, "notes": ["A Bader charge is not an oxidation state: in a salt it's usually smaller, and in an alloy it also counts how the atoms share the space.", "Our own script averages the atoms' charges, and gives any maximum of the density on a bond between two like atoms of a non-metal or metalloid to those atoms.", "The values leave out spin–orbit coupling.", "The remaining notes are on the crystal's structure and ground state.", "Nearly all the compounds of Fr from which the hull is built are copies of like elements' compounds, so a missing competing phase is likelier than usual.", "An order of f orbitals can distort a crystal far more here than it really does.", "In our tests on UO₂, CeO₂ and CeF₃, the gap in r²SCAN+U was about 1 to 3 eV too narrow (against the measured gaps in Chen and Kaltsoyannis, J. Phys. Chem. C 126, 11426, 2022; Lukens et al., Chemical Science, 2023; and Itoh et al., Journal of Luminescence, 2009).", "r²SCAN+U can choose the wrong magnetic order, or give one to a crystal that really has none."], "caution": "The crystal's structure or ground state is in some doubt; see the notes after the results.", "values": {"mean_charges_e": {"Fr": 0.9, "Ce": 2.07, "Br": -0.63}, "mean_basin_volumes_Å3": {"Fr": 46.2, "Ce": 19.6, "Br": 39.9}}, "structure": {"cell": {"a": 7.086, "b": 7.143, "c": 9.307, "alpha": 92.28, "beta": 110.12, "gamma": 101.71}, "sites": [["Fr", "1a", 0, 0, 0], ["Ce", "2i", 0.229, 0.3093, 0.56], ["Br", "2i", 0.0771, 0.5872, 0.7119], ["Br", "2i", 0.1576, 0.9178, 0.4111], ["Br", "2i", 0.434, 0.3426, 0.3309], ["Br", "2i", 0.4364, 0.1876, 0.835]], "relaxed_in": "r²SCAN+U (U = 1 eV on Ce)", "starting_structure": "a guess, made by putting other elements into another crystal's structure, with its cell estimated from like compounds, by learned potentials and a fit to DFT's volumes"}, "ground_state": {"method": "r²SCAN+U", "program": "our DFT code", "energy_above_hull_meV_per_atom": 45, "magnetic_order": "ferromagnetic", "kind_of_order_is_decided_in_this_method": false}, "notes_on_the_results": {"notes": ["The basins leave out 6% of the cell, where the density is under 0.001 electrons per bohr³.", "The remaining notes are on the crystal's structure and ground state.", "The crystal's relaxation began in space group C2/m with 11 atoms in the primitive cell, and didn't keep that symmetry.", "The magnetic order is undecided, since the lowest states are too close to rank with confidence."]}, "run_times": {"this_property": ["Our DFT code, r²SCAN+U single point with Bader charges (11 atoms, 280 k-points, spin-polarised): 4.2 min on 16 vCPUs (Intel Xeon)."]}}